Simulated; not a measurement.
{"formula": "Ra2ZnPoO6", "space_group": "Fm-3m", "property": "relaxed structure and formation energy", "method": {"name": "r²SCAN", "program": "our DFT code", "known_error": "On oxides and halides in our tests, it missed measured formation enthalpies by 0.07 eV per atom and volumes by 1% on average."}, "notes": ["A learned potential took the relaxation's first steps, and DFT finished it. No distortion of lower symmetry was looked for, except any that an order of spins or orbitals brings, so the crystal may be unstable against one.", "The values with spin–orbit coupling rest on a further run, with no atom moved. All the others leave it out. In our tests on six compounds, our DFT code and VASP differed by 0.01 eV per atom on average in the coupling's effect on the formation energy.", "The hull is built from a list of measured and predicted phases of these elements, in the same method. Most of those were relaxed by a learned potential and then loosely by DFT, which in a few left the potential's cell as it was.", "Without spin–orbit coupling, which lowers free atoms of Tl, Pb, Bi and Po, the cohesive energy is too high.", "The density takes Po's mass number as 209.", "Our list of phases has no other structure of this formula, so none was compared.", "Nearly all the compounds of Po and Ra from which the hull is built are copies of like elements' compounds, so a missing competing phase is likelier than usual.", "Polonium and radium have no stable isotopes, so this crystal is radioactive."], "caution": "Some of these results are doubtful; see the notes after them.", "structure": {"cell": {"a": 8.422}, "sites": [["Ra", "8c", 0.25, 0.25, 0.25], ["Zn", "4a", 0, 0, 0], ["Po", "4b", 0.5, 0.5, 0.5], ["O", "24e", 0.2543, 0, 0]], "relaxed_in": "r²SCAN", "before_relaxation": {"source": "a guess, made by putting other elements into another crystal's structure, with its cell estimated from like compounds, by learned potentials and a fit to DFT's volumes", "space_group": "Fm-3m", "cell": {"a": 8.444}, "sites": [["Ra", "8c", 0.25, 0.25, 0.25], ["Zn", "4a", 0, 0, 0], ["Po", "4b", 0.5, 0.5, 0.5], ["O", "24e", 0.2522, 0, 0]]}}, "values": {"formation_energy_eV_per_atom": -1.909, "energy_above_hull_meV_per_atom": 0, "cohesive_energy_eV_per_atom": 4.27, "band_gap_eV": 0.0, "states_at_fermi_level_per_eV_per_atom": null, "unenhanced_sommerfeld_coefficient_mJ_per_K2_per_mol_of_atoms": null, "density_g_per_cm3": 9.14, "volume_Å3_per_atom": 14.93, "magnetic_order": "none", "formation_energy_with_spin_orbit_eV_per_atom": -1.835, "band_gap_with_spin_orbit_eV": 0.0, "states_at_fermi_level_with_spin_orbit_per_eV_per_atom": null, "dimensions_of_bonding": 3, "is_polar": false, "nearest_neighbours_Å": {"Po–O": 2.07, "Zn–O": 2.14, "Ra–O": 2.98}, "neighbours": {"Ra": "12 O at 2.98 Å [RaO₁₂ cuboctahedron]", "Zn": "6 O at 2.14 Å [ZnO₆ octahedron]", "Po": "6 O at 2.07 Å [PoO₆ octahedron]", "O": "1 Po at 2.07 Å, 1 Zn at 2.14 Å (Po–O–Zn 180°) and 4 Ra at 2.98 Å"}, "shortest_distances_of_other_pairs_Å": {"Ra–Zn": 3.65, "Ra–Po": 3.65}, "lowest_mixture_of_other_formulas": [{"formula": "Ra3PoO6", "space_group": "P2_1/c", "share_of_atoms": 0.5, "formation_energy_eV_per_atom": -2.156, "structure_is_by_analogy": true}, {"formula": "RaPoO3", "space_group": "I4/mcm", "share_of_atoms": 0.25, "formation_energy_eV_per_atom": -1.906, "structure_is_by_analogy": true}, {"formula": "ZnO", "space_group": "P6_3mc", "share_of_atoms": 0.2, "formation_energy_eV_per_atom": -1.636, "structure_is_from": "the Materials Project"}, {"formula": "O2", "space_group": "C2/m", "share_of_atoms": 0.05, "formation_energy_eV_per_atom": -0.028, "structure_is_from": "the Materials Project"}], "energy_above_that_mixture_meV_per_atom": -26}, "notes_on_the_results": {"notes": ["Through its 12 O, Ra shares faces with 6 Ra, 4 Zn and 4 Po, and corners with 12 Ra. Through its 6 O, Zn shares faces with 8 Ra, and corners with 6 Po. Through its 6 O, Po shares faces with 8 Ra, and corners with 6 Zn.", "The formation energy is relative to bcc Ra, hcp Zn, simple cubic Po and O₂ molecules.", "The relaxed crystal is itself among the listed phases, one built by analogy with a form of Ba₂ZnTeO₆.", "No lower state came from starting with parallel spins.", "Any gap is under 0.05 eV, as the valence and conduction bands touch or nearly do.", "With spin–orbit coupling it has no gap, as the valence and conduction bands touch. Without it there is none, as they touch.", "Its bands, in r²SCAN, touch or overlap only slightly, and that functional can close a real gap.", "No value is given for the states at the Fermi level or the Sommerfeld coefficient, since the states vary too steeply with energy there for an average to describe them."]}, "run_times": {"relaxation_and_ground_state": ["The learned potential PET-MAD, first guess at the structure, which DFT may not use (10 atoms): 14 s on 4 vCPUs (AMD EPYC).", "Our DFT code, r²SCAN single point, 5 runs (10 atoms): from 2 s (5×5×5 k-mesh, light settings) to 10 s (5×5×5 k-mesh, spin-polarised, light settings) on 4 vCPUs, summing to 35 s.", "Our DFT code, r²SCAN relaxation (10 atoms, 7×7×7 k-mesh, 7 steps): 24 s on 4 vCPUs (AMD EPYC).", "Our DFT code, r²SCAN single point with band energies, 3 runs (10 atoms, 7×7×7 k-mesh): from 5 s (bands at 9 k-points) to 12 s (bands at 7 k-points) on 4 vCPUs, summing to 26 s.", "Our DFT code, r²SCAN single point with band energies (10 atoms, 7×7×7 k-mesh, bands at 177 k-points): 8 s on 16 vCPUs (Intel Xeon).", "Our DFT code, r²SCAN single point with density of states (10 atoms, 5×5×5 k-mesh, 10×10×10 k-mesh for the density of states): 14 s on 4 vCPUs (Intel Xeon).", "Our DFT code, r²SCAN+SOC single point with density of states (10 atoms, 5×5×5 k-mesh, 10×10×10 k-mesh for the density of states): 21 s on 16 vCPUs (AMD EPYC).", "Our DFT code, r²SCAN+SOC single point with band energies (10 atoms, 5×5×5 k-mesh, bands at 7 k-points): 54 s on 4 vCPUs (Intel Xeon).", "Together these used 19 vCPU-minutes."]}}